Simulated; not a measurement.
{"formula": "Sr3BO5", "space_group": "I4/mcm", "property": "magnetic ground state among collinear orders", "method": {"name": "r²SCAN", "program": "dft", "known_error": "On oxides and halides that come out as metals without a U in our tests, it told rightly whether a magnet has a net moment or is an antiferromagnet in 25 of 44, and gave moments to 32 of 38 that have no magnetic order. Its competing phases and elements may have used any of our builds. Put on one zero, their energies agreed within 0.13 meV per atom in nine of ten, but about one magnetic run in fifty ended in another state."}, "notes": ["The moments are spins alone, and a site's is that within a sphere whose radius is about 0.4 of its atom's shortest bond.", "A label such as O1 counts that element's sites, in the structure's order.", "r²SCAN can give a metal moments that are too large, or that the real one lacks, and can choose the wrong order."], "caution": "Some of these results are doubtful; see the notes after them.", "values": {"magnetic_order": "ferromagnetic", "kind_of_order_is_decided_in_this_method": false, "net_moment_μB_per_formula_unit": 1.0, "magnetisation_T": 0.098, "site_moments_μB": {"O1": 0.13, "O2": 0.17}, "spin_polarisation_at_fermi_level_percent": -99, "whole_band_gap_of_the_insulating_spin_eV": 5.83, "list_of_orders": [{"order": "parallel spins", "energy_meV_per_magnetic_atom": 0}, {"order": "parallel spins on O2 with the smaller O2 opposed (0.2 μB on only 2/5 of the O)", "energy_meV_per_magnetic_atom": 2.6}, {"order": "spins opposed in none of the O2–O2 pairs at 2.45 Å and all at 3.34 Å", "energy_meV_per_magnetic_atom": 4.4}, {"order": "spins opposed in all of the O2–O2 pairs at 2.45 Å and all at 3.34 Å", "energy_meV_per_magnetic_atom": 5.4}]}, "structure": {"cell": {"a": 6.781, "c": 10.299}, "sites": [["Sr", "4a", 0, 0, 0.25], ["Sr", "8h", 0.1806, 0.6806, 0], ["B", "4b", 0, 0.5, 0.25], ["O", "4c", 0, 0, 0], ["O", "16l", 0.1223, 0.6223, 0.3378]], "relaxed_in": "r²SCAN", "starting_structure": "a calculated one from the Alexandria database"}, "ground_state": {"method": "r²SCAN", "program": "dft", "energy_above_hull_meV_per_atom": 97}, "notes_on_the_results": {"notes": ["By their coarse meshes of k-points, the list's energies can be several meV off.", "The polarisation is averaged over about 0.1 eV, and is negative since it favours the minority spin.", "The magnetic order is undecided, since the lowest states are too close to rank with confidence. One of them has a net moment of 0.2 μB per formula unit, and the values are for another.", "This is the lowest state found from 13 collinear starts. The list's distances and energies, per O, are from rougher runs with fewer k-points, on the structure relaxed from parallel spins. With the full k-points, and relaxed only where that promised a gain, the best other state lies 3.9 meV per O higher. The list leaves out further states, from +23 up.", "It is a half-metal, with its gap in the majority spin. The crystal's carriers and moments are those of holes in its anions' p bands. A functional without exact exchange spreads such holes too far, and so can a hybrid on the same symmetric structure. A real crystal would probably trap them, on single anions or in bonds between two, and not be a magnetic metal."]}}